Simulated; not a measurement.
{"formula": "La4CoAg2", "space_group": "C2/m", "property": "relaxed structure and formation energy", "method": {"name": "r²SCAN", "program": "dft", "known_error": "On magnetic metals in our tests, it missed measured formation enthalpies by 0.08 eV per atom and volumes by 2% on average. Its competing phases and elements may have used any of our builds. Put on one zero, their energies agreed within 0.13 meV per atom in nine of ten, but about one magnetic run in fifty ended in another state."}, "notes": ["A learned potential took the relaxation's first steps, and DFT finished it. No distortion of lower symmetry was looked for, except any that an order of spins or orbitals brings, so the crystal may be unstable against one.", "The hull is built from a list of measured and predicted phases of these elements, in the same method. Most of those were relaxed by a learned potential and then loosely by DFT, which in a few left the potential's cell as it was.", "In our tests the cohesive energies of 22 transition metals missed by 0.4 eV per atom on average, and a compound carries its elements' errors in proportion.", "The states at the Fermi level are averaged over about 0.1 eV.", "A label such as La1 counts that element's sites, in the structure's order.", "The formation energy is relative to double hcp La, ferromagnetic fcc Co (lower in r²SCAN than its usual form) and fcc Ag.", "Our list of phases has no other structure of this formula, so none was compared.", "r²SCAN puts the magnetic metals Cr, Fe and Co too low in energy beside many of their compounds, so one that has been made can seem unstable, most of all where that element is among its competing phases. In our tests, the formation energies of CoSb, Co₂P, Zr₂Co, HfCo₂, FeGe, FeSi and Cr₃Si lay about 0.1 to 0.2 eV per atom above measured ones, but those of Pt's alloys with Cr or Fe (CrPt₃, FePt, FePt₃ and Fe₃Pt) lay about as far below.", "r²SCAN can give a metal moments that are too large, or that the real one lacks, and can choose the wrong order."], "structure": {"cell": {"a": 13.792, "b": 5.001, "c": 6.069, "beta": 104.78}, "sites": [["La", "4i", 0.134, 0, 0.7856], ["La", "4i", 0.4232, 0, 0.7275], ["Co", "2a", 0, 0, 0], ["Ag", "4i", 0.2238, 0, 0.3317]], "relaxed_in": "r²SCAN", "before_relaxation": {"source": "a calculated one from the Alexandria database", "space_group": "C2/m", "cell": {"a": 14.569, "b": 4.744, "c": 6.157, "beta": 103.47}, "sites": [["La", "4i", 0.1395, 0, 0.803], ["La", "4i", 0.4228, 0, 0.7344], ["Co", "2a", 0, 0, 0], ["Ag", "4i", 0.2311, 0, 0.3464]]}}, "values": {"formation_energy_eV_per_atom": -0.115, "energy_above_hull_meV_per_atom": 63, "cohesive_energy_eV_per_atom": 3.86, "band_gap_eV": 0.0, "states_at_fermi_level_per_eV_per_atom": 0.74, "unenhanced_sommerfeld_coefficient_mJ_per_K2_per_mol_of_atoms": 1.73, "density_g_per_cm3": 6.81, "volume_Å3_per_atom": 28.91, "magnetic_order": "ferromagnetic", "kind_of_order_is_decided_in_this_method": true, "net_moment_μB_per_formula_unit": 1.01, "dimensions_of_bonding": 3, "is_polar": false, "nearest_neighbours_Å": {"La–Co": 2.52, "La–Ag": 3.16}, "neighbours": {"La1": "1 Co at 2.52 Å, 4 Ag (1 at 3.23, 1 at 3.30 and 2 at 3.36 Å) and 4 La (2 at 3.78 and 2 at 3.91 Å)", "La2": "2 Co at 3.04 Å, 3 Ag (1 at 3.16 and 2 at 3.18 Å) and 6 La at 3.44 to 3.91 Å", "Co": "6 La (2 at 2.52 and 4 at 3.04 Å, the nearest two 180° apart) and 2 Ag at 3.23 Å", "Ag": "7 La at 3.16 to 3.36 Å, 2 Ag at 3.19 Å and 1 Co at 3.23 Å"}, "lowest_mixture_of_other_formulas": [{"formula": "La3CoAg", "space_group": "Pnma", "share_of_atoms": 0.714, "formation_energy_eV_per_atom": -0.143, "structure_is_by_analogy": true}, {"formula": "LaAg", "space_group": "Pnma", "share_of_atoms": 0.286, "formation_energy_eV_per_atom": -0.268, "structure_is_by_analogy": true}], "energy_above_that_mixture_meV_per_atom": 63}, "run_times": {"relaxation_and_ground_state": ["The learned potential PET-OMat, first guess at the structure, which DFT may not use (7 atoms): 7 s on 4 vCPUs (Intel Xeon).", "r²SCAN single point, 6 runs (7 atoms): from 16 s (200 k-points, light settings) to 52 s (200 k-points, spin-polarised, light settings) on 4 vCPUs (Intel Xeon), summing to 3.6 min.", "r²SCAN single point, 10 runs (spin-polarised): from 10 s (7 atoms, 288 k-points, light settings) to 2.2 min (28 atoms, 72 k-points, light settings) on 16 vCPUs, summing to 5.8 min.", "r²SCAN relaxation, 2 runs (spin-polarised): 28 s (7 atoms, 200 k-points, 8 steps) and 83 s (14 atoms, 100 k-points, 7 steps) on 16 vCPUs.", "r²SCAN single point with band energies (7 atoms, 420 k-points, bands at 339 k-points, spin-polarised): 49 s on 16 vCPUs (Intel Xeon).", "Together these used 2.5 vCPU-hours."]}}